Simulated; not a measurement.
{"property": "core-level binding energies and their shifts (XPS)", "surface": "bare α-Al₂O₃(0001)", "species": "AlMe2Cl (chlorodimethylaluminium), adsorbed whole. Its Al is bonded to 3 O of the surface; its Cl is bonded to 1 Al of the surface; 2 of its C are each bonded to 1 Al of the surface.", "structure_from": "r²SCAN+rVV10 in our DFT code relaxed it, after a search with a learned potential. It's the lowest structure found in which the adsorbate stays whole, and its reactions, which may lead lower, weren't searched for. In that functional it lies at -4.46 eV from the clean slab and the free adsorbate.", "series": ["Core levels after adsorption of the methylaluminium chlorides on bare α-Al₂O₃(0001), changing the number of Cl", "Core levels after adsorption of compounds of Al on bare α-Al₂O₃(0001), changing the ligands", "Core levels after adsorption of AlMe2Cl on bare oxides, changing the oxide", "Core levels after adsorption of AlMe2Cl on bare Al₂O₃, changing its form and face", "Core levels after adsorption of AlMe2Cl on α-Al₂O₃(0001), changing how the surface is ended"], "slab": "The slab was cut from the bulk crystal, with 4 Al–O₃–Al layers, of which the lowest is held. Its back is bare and relaxed. Here its cell has 57 Al, 84 O, 2 C, 6 H and Cl in all, on 1.37 nm², which makes 0.73 of the added species per nm².", "definition": "A binding energy is the energy that takes one electron out of that atom's core shell, with the other electrons relaxed and the nuclei held, as in the main line of an X-ray photoelectron spectrum (XPS). It counts from the clean face's vacuum level, with the substrate's own lines held where they are on the clean face, as spectra are aligned in practice. A measured spectrum counts from the sample's Fermi level, and so lies several eV lower, so it's the distances between the lines here, the substrate's included, that compare with one. A shift is this line less the other, so that a positive one is a higher binding energy. Its initial-state part is the change in the depth of the shell's Kohn–Sham level without a hole, and its final-state part is the rest, which is negative where the hole is better screened. Satellites, multiplets and vibrations are left out.", "method": "Plane-wave PAW DFT in VASP 6.6.1, in r²SCAN, HSE06 and PBEsol, all on that one structure, with a cutoff of 450 eV, real-space projectors, Gaussian smearing of 0.05 eV, the Γ point, and the Coulomb kernel cut off across the vacuum. The PAW files are Al_GW, O, C, H and Cl_GW. Each energy is the difference of two self-consistent total energies, with and without the hole (ΔSCF). The hole is spherical and has no spin, and the rest of the core is frozen. The runs have no spin. The electron leaves the slab. Our own classical correction turns the thin slab, with a hole in every cell, into a thick solid with one hole. It treats the hole as a charge in a layered dielectric (after Komsa and Pasquarello, Phys. Rev. Lett. 110, 095505, 2013), whose permittivity is the slab's own answer to a field in r²SCAN. With a hole the bands' fillings are held, with few or no empty bands, so VASP's warnings of too few bands and of their order are expected. The energy is minimised until a step gains under 3 meV, or for at most 16 steps (twice, if those still gain over 30), in PBEsol from the ground state's orbitals, and then in each other functional from the last one's. That aims at the state which grows out of the ground state, though where the hole pulls an empty level down, electrons can drift into it. Charges are Bader's, from critic2, and count the hole's own. They're only a rough guide to a shift, since a hole makes its atom's basin swell, and the border between two atoms of one element moves easily. So a species' gain of Bader electrons overstates what the hole draws from the slab, most of all where its atom is bonded to the surface. A bond here is a distance within about 0.4 Å of the sum of two covalent radii.", "scale": "The calculation gives only differences, so each functional is made to match one measured line of each element, which no shift depends on: Al 2p3/2 at 72.7 eV from the Fermi level in aluminium (as given by Preobrajenski et al., 2021), with HSE06 made to match r²SCAN on AlCl3 gas instead; Cl 2p3/2 at 207.39 eV in HCl gas (as given by Beach, 1985); C 1s at 290.84 eV in CH4 gas (as given by Wang and Chong, 2025); O 1s at 539.9 eV in H2O gas (as given by Ozaki et al., 2016). ", "known_errors": "Our lab check was on OH, water and small molecules on oxides, half of them on TiO₂. r²SCAN missed 14 measured shifts between two lines of one element in one sample by 0.30 eV on average, or 11% of their mean size (HSE06 by 0.31 eV and PBEsol by 0.29 eV), and by 1.1 at most, and had the right sign in 14 of the 14 of 0.2 eV or more. It missed 4 distances between lines of unlike elements by 0.34 eV on average, or 0.16% (HSE06 by 0.26 eV and PBEsol by 0.53 eV), and by 0.5 at most. That met our own marks. It had no case like this one, with such a species on this sort of substrate, so these values' errors may be larger. The scale of Al is set in a metallic crystal, and carries over to other materials less well. On such scales r²SCAN's binding energies of gases were off from measurements by -0.1 to +0.1 eV for Sn, -1.2 to -0.3 eV for Ti, -1.1 to -0.3 eV for Cr, +0.3 to +0.4 eV for Fe and +0.2 to +0.9 eV for Co (at most 0.3%), and no other element was tested. A distance between such a line and another element's has that error too, and shifts between like compounds should be surer. On the molecules by which we chose the PAW files, r²SCAN's shifts differed on average from those of all-electron PySCF, whose whole core relaxes, by 0.15 eV for Al (6%; 6 molecules; 0.09 eV in the final-state part alone), 0.09 eV for Cl (3%; 7 molecules; 0.03 eV in the final-state part alone), 0.05 eV for C (1%; 10 molecules; 0.03 eV in the final-state part alone) and 0.03 eV for O (2%; 8 molecules; 0.05 eV in the final-state part alone). In tests on a few insulators and semiconductors, a line moved by 0.03 eV on average and 0.16 at most with the holes twice as far apart, at the same coverage (21 holes, in PBEsol); by 0.03 eV on average and 0.10 at most with a thicker slab (9 holes, in PBEsol); by 0.01 eV on average and 0.08 at most with a finer k-mesh (15 holes, in PBEsol); by 0.03 eV on average and 0.13 at most with a cutoff of 600 eV and exact projectors (9 holes, in r²SCAN). Between our thin slabs of one compound, the distance of the substrate's own lines from each other varies by up to about 0.4 eV (0.7 in SrTiO₃). No shift of a surface species from a free molecule was checked against measurements, and such a one also has the error of the face's vacuum level. The lines are for this coverage, and include the field of the species in the other cells. In three PBEsol tests outside metals, a quarter of the coverage moved a line by 0.14 to 0.37 eV, or 14 to 27% of the species' change to the vacuum level. A line also depends on its structure: bonds 0.02 Å shorter moved one molecule's Hf 4f by 0.22 eV.", "substrate": {"about": "Its own lines are of a hole on one atom near the clean slab's middle, which is only 3 Å under its outermost atoms, moved by their initial-state shifts to the mean of that element's atoms there.", "binding_energy_eV": {"Al 2p3/2": {"r²SCAN": 78.69, "HSE06": 78.57, "PBEsol": 78.47}, "O 1s": {"r²SCAN": 535.34, "HSE06": 535.24, "PBEsol": 535.46}}, "electronic_permittivity_in_the_slab's_middle_in_r²SCAN": 3.2, "change_of_the_vacuum_level_from_the_clean_face's_in_r²SCAN_eV": -0.15}, "lines": [{"line": "Al 2p3/2", "atom": "Al1", "which_is": "Al in AlMe2Cl, bonded to 2 C and Cl, and to 3 O of the surface", "atoms_like_it_with_itself": 1, "bond_lengths_ang": {"C": [2.18, 2.22], "Cl": [2.46], "surface O": [1.86, 1.92, 1.94]}, "height_over_the_clean_face's_outermost_heavy_atom_ang": 1.1, "binding_energy_eV": {"r²SCAN": 80.08, "HSE06": 80.01, "PBEsol": 79.81}, "shifts": [{"from": "the substrate's own line", "eV": {"r²SCAN": 1.38, "HSE06": 1.44, "PBEsol": 1.33}, "initial-state_part_in_r²SCAN_eV": 1.47, "final-state_part_in_r²SCAN_eV": -0.09}, {"from": "free AlMe2Cl's Al bonded to 2 C and Cl", "eV": {"r²SCAN": -0.38, "HSE06": -0.42, "PBEsol": -0.56}, "initial-state_part_in_r²SCAN_eV": 0.97, "final-state_part_in_r²SCAN_eV": -1.35}], "in_r²SCAN": {"bader_charge_without_and_with_the_hole_e": [2.45, 2.6], "species'_gain_of_bader_electrons_with_the_hole": 0.31, "correction_for_the_hole's_images_already_included_eV": 2.35}}, {"line": "Cl 2p3/2", "atom": "Cl2", "which_is": "Cl in AlMe2Cl, bonded to Al, and to Al of the surface", "atoms_like_it_with_itself": 1, "bond_lengths_ang": {"Al": [2.46], "surface Al": [2.26]}, "height_over_the_clean_face's_outermost_heavy_atom_ang": 2.5, "binding_energy_eV": {"r²SCAN": 204.9, "HSE06": 204.87, "PBEsol": 204.91}, "shifts": [{"from": "free AlMe2Cl's Cl bonded to Al", "eV": {"r²SCAN": -0.45, "HSE06": -0.46, "PBEsol": -0.46}, "initial-state_part_in_r²SCAN_eV": 0.64, "final-state_part_in_r²SCAN_eV": -1.09}], "in_r²SCAN": {"bader_charge_without_and_with_the_hole_e": [-0.83, -0.02], "species'_gain_of_bader_electrons_with_the_hole": 0.16, "correction_for_the_hole's_images_already_included_eV": 2.46}}, {"line": "C 1s", "atom": "C3", "which_is": "C in AlMe2Cl, bonded to 3 H and Al, and to Al of the surface", "atoms_like_it_with_itself": 2, "bond_lengths_ang": {"H": [1.09, 1.09, 1.11], "Al": [2.22], "surface Al": [2.11]}, "height_over_the_clean_face's_outermost_heavy_atom_ang": 2.3, "binding_energy_eV": {"r²SCAN": 289.52, "HSE06": 289.54, "PBEsol": 289.6}, "shifts": [{"from": "free AlMe2Cl's C bonded to 3 H and Al", "eV": {"r²SCAN": -0.39, "HSE06": -0.41, "PBEsol": -0.4}, "initial-state_part_in_r²SCAN_eV": 0.63, "final-state_part_in_r²SCAN_eV": -1.02}], "in_r²SCAN": {"bader_charge_without_and_with_the_hole_e": [-0.82, -1.43], "species'_gain_of_bader_electrons_with_the_hole": 0.16, "range_of_the_like_atoms'_initial-state_shifts_from_this_one_eV": [0.0, 0.12], "correction_for_the_hole's_images_already_included_eV": 2.49}}, {"line": "O 1s", "atom": "O4", "which_is": "surface O bonded to 3 Al, and to Al of the species", "atoms_like_it_with_itself": 3, "bond_lengths_ang": {"Al": [1.8, 1.87, 2.05], "species Al": [1.94]}, "height_over_the_clean_face's_outermost_heavy_atom_ang": -0.1, "binding_energy_eV": {"r²SCAN": 536.29, "HSE06": 536.21, "PBEsol": 536.38}, "shifts": [{"from": "the substrate's own line", "eV": {"r²SCAN": 0.95, "HSE06": 0.97, "PBEsol": 0.92}, "initial-state_part_in_r²SCAN_eV": 0.74, "final-state_part_in_r²SCAN_eV": 0.21}], "in_r²SCAN": {"bader_charge_without_and_with_the_hole_e": [-1.68, -0.97], "correction_for_the_hole's_images_already_included_eV": 2.23}}, {"line": "Al 2p3/2", "atom": "Al5", "which_is": "surface Al bonded to 3 O, and to C of the species", "atoms_like_it_with_itself": 2, "bond_lengths_ang": {"O": [1.71, 1.72, 1.79], "species C": [2.11]}, "height_over_the_clean_face's_outermost_heavy_atom_ang": 0.4, "binding_energy_eV": {"r²SCAN": 78.94, "HSE06": 78.87, "PBEsol": 78.79}, "shifts": [{"from": "the substrate's own line", "eV": {"r²SCAN": 0.24, "HSE06": 0.29, "PBEsol": 0.32}, "initial-state_part_in_r²SCAN_eV": -0.01, "final-state_part_in_r²SCAN_eV": 0.25}], "in_r²SCAN": {"bader_charge_without_and_with_the_hole_e": [2.46, 2.85], "range_of_the_like_atoms'_initial-state_shifts_from_this_one_eV": [0.0, 0.07], "correction_for_the_hole's_images_already_included_eV": 2.25}}, {"line": "Al 2p3/2", "atom": "Al6", "which_is": "surface Al bonded to 3 O, and to Cl of the species", "atoms_like_it_with_itself": 1, "bond_lengths_ang": {"O": [1.71, 1.71, 1.8], "species Cl": [2.26]}, "height_over_the_clean_face's_outermost_heavy_atom_ang": 0.4, "binding_energy_eV": {"r²SCAN": 79.08, "HSE06": 79.01, "PBEsol": 78.92}, "shifts": [{"from": "the substrate's own line", "eV": {"r²SCAN": 0.39, "HSE06": 0.44, "PBEsol": 0.45}, "initial-state_part_in_r²SCAN_eV": 0.1, "final-state_part_in_r²SCAN_eV": 0.29}], "in_r²SCAN": {"bader_charge_without_and_with_the_hole_e": [2.46, 2.88], "correction_for_the_hole's_images_already_included_eV": 2.25}}], "agreement_of_the_functionals": {"shifts_whose_sign_they_agree_on": 7, "shifts_whose_sign_they_disagree_on": 0, "their_mean_span": "0.07 eV, or 12% of the shifts' mean size"}, "clean_face's_top_atoms'_binding_energies_in_r²SCAN_eV": ["Al bonded to 3 O, 0.0 Å deep: 79.04", "O bonded to 3 Al, 0.1 Å deep: 535.48", "Al bonded to 6 O, 1.0 Å deep: 78.19", "Al bonded to 6 O, 1.3 Å deep: 78.65"], "structure": {"about": "In Å, with z along the outward normal. The atoms with lines are numbered, and the rest of the species and the slab's nearest atoms follow.", "cell_ang": [[12.576, 0.0, 0.0], [-6.288, 10.891, 0.0], [0.0, 0.0, 20.0]], "atoms": ["Al1 0.00 0.00 0.00", "Cl2 1.95 0.65 1.36", "C3 -0.20 -1.85 1.21", "O4 1.44 -0.47 -1.21", "Al5 -0.74 -2.53 -0.72", "Al6 2.82 0.58 -0.73", "C -1.41 1.16 1.20", "H -1.85 2.18 1.30", "H -0.73 1.20 2.05", "H -2.25 0.50 1.45", "H -0.84 -2.75 1.36", "H -0.58 -1.24 2.03", "H 0.80 -2.19 1.46", "O 4.34 -0.02 -1.23", "O 0.76 -3.12 -1.29", "O 2.54 2.17 -1.31", "O -2.02 -3.57 -1.21", "O -1.01 -0.86 -1.30", "Al 1.90 -2.03 -2.12", "O -0.10 1.44 -1.26", "Al 0.11 0.04 -2.68", "Al -1.68 2.06 -0.74", "O 0.53 -1.55 -3.44", "O 3.00 -1.06 -3.37", "O 3.40 -2.44 -1.22", "O 1.30 1.19 -3.45", "O -2.95 1.06 -1.31", "O -1.93 3.69 -1.21", "Al 5.48 1.07 -2.09", "Al 1.03 2.62 -2.14", "Al -1.66 -5.11 -2.08", "O 5.10 2.60 -1.23", "O -0.15 -5.55 -1.22", "Al -2.59 -0.47 -2.16", "O -3.67 -1.56 -1.23", "O 4.13 1.56 -3.41", "O -2.29 -1.91 -3.39"]}, "run_times": ["the ground state of a slab in VASP, in PBEsol and then r²SCAN and then HSE06, with its answer to a field (150 atoms): 1,579 s on 16 vCPUs (AMD EPYC).", "a core hole of a slab in VASP, in PBEsol and then r²SCAN and then HSE06, 6 runs (150 atoms): 732 to 1,084 s each on 16 vCPUs (AMD EPYC, Intel Xeon)."]}